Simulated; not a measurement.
{"formula": "Bi3SbTe6", "space_group": "P2_1/m", "property": "point defect", "of": {"defect": "Te vacancy", "site": ["Te", "2e", 0.7548, 0.25, 0.2152]}, "method": {"name": "DD-RSH-CAM supercell at one k-point, with the atoms held where r²SCAN+rVV10 left them after a search in PBEsol, and corrected for its size", "program": "VASP 6.6.1, with our DFT code for the band gap and the permittivities, and pydefect 0.10.1 for the correction", "known_error": "Seven anion vacancies' levels were 0.2 eV from measured ones on average."}, "notes": ["Only the nearest neighbours are listed, so longer bonds may be left out.", "The remaining notes are on the crystal's structure and ground state.", "The ground state's band edges weren't searched for again with spin–orbit coupling, so its gap with that may be too wide. The ground state's two gaps alone don't show whether spin–orbit coupling has inverted the bands.", "Without spin–orbit coupling, the gap in r²SCAN+rVV10 of a compound of Pb, Bi or Po can be far wider than the real one, as it is in PbTe and Bi₂Te₃.", "With spin–orbit coupling a gap in r²SCAN+rVV10 is usually too narrow, unless the bands are inverted, so it needn't be nearer the real one than the gap without."], "caution": "Some of these results are doubtful; see the notes after them.", "values": {"host_band_gap_eV": 0.84, "stable_charges": [2, 0], "further_charges_may_be_stable": true, "transition_levels": [{"charges": "+2/0", "above_valence_band_eV": 0.64, "below_conduction_band_eV": 0.2}]}, "structure": {"cell": {"a": 13.019, "b": 4.34, "c": 13.323, "beta": 109.01}, "sites": [["Bi", "2e", 0.0502, 0.25, 0.3321], ["Bi", "2e", 0.424, 0.25, 0.8574], ["Bi", "2e", 0.6513, 0.25, 0.5651], ["Sb", "2e", 0.816, 0.25, 0.0295], ["Te", "2e", 0.0264, 0.25, 0.8834], ["Te", "2e", 0.2411, 0.25, 0.2613], ["Te", "2e", 0.388, 0.25, 0.0692], ["Te", "2e", 0.4337, 0.25, 0.6124], ["Te", "2e", 0.7548, 0.25, 0.2152], ["Te", "2e", 0.8688, 0.25, 0.5078]], "relaxed_in": "r²SCAN+rVV10", "starting_structure": "a calculated one from the Alexandria database"}, "ground_state": {"method": "r²SCAN+rVV10", "program": "our DFT code", "energy_above_hull_meV_per_atom": 43, "magnetic_order": "none"}, "notes_on_the_results": {"notes": ["Charges from +4 to 0 were calculated, in a supercell of 60 atoms whose images lie 13.0 Å apart. There, at one mean-value k-point, away from Γ, VASP relaxed 16 defect structures with PBEsol, and then, with r²SCAN+rVV10, the best at each charge that the defect held. A relaxation stops, often at its first step in the second functional, once it is predicted to gain under 4 meV more in the first or 8 meV in the second, and that gain is counted. One that runs out of steps may have up to 50 meV left. The size correction (after Kumagai and Oba) uses a static permittivity taken as 33 to 87 by axis. In our DFT code's perturbation theory with r²SCAN a polar vibration is too near zero in frequency to fix the permittivity, and that vibration is taken as real and very soft. Of three sites it is on the one that is lowest at a charge of +2, by 0.29 and 0.47 eV in PBEsol. Its other charges were started only there, and on another site its levels may differ. Of the six sites that Te has, only three were calculated.", "VASP then ran DD-RSH-CAM on three of the defect's structures and on the perfect cell, with the atoms held. Those are the states that were stable in r²SCAN or might become so, and the hybrid hasn't tested any other charge. The valence-band top is the perfect cell's highest level, moved by r²SCAN's step from its k-point to the true top, and the gap of 0.8 eV is DD-RSH-CAM's by our DFT code. These values leave out spin–orbit coupling, which narrows the ground state's gap by 0.35 eV. DD-RSH-CAM's share of exact exchange falls from 100% at short range to 5% at long range, which is the inverse of the crystal's electronic permittivity, and is half way between at 0.4 Å.", "As the Fermi level rises through the gap, the defect's charge goes from +2 to 0. (+2/0) lies 0.64 eV above the valence-band top and 0.20 eV below the conduction-band bottom. It takes more than one electron at once (negative U), and there the charge +1 lies 0.20 eV higher by a hydrogen-like estimate. No negative state was found to be stable in the gap.", "Counting from the valence-band top, the study from r²SCAN+rVV10's energies, in HSE06's gap of 0.9 eV, has (+2/0) at 0.64 eV. That puts (+2/0) 0.31 eV below HSE06's conduction-band bottom.", "At a charge of +2, one Sb atom nearby moves 1.2 Å away from the site, and then has 4 Te at 2.89 to 3.45 Å. At a charge of 0, its nearest Sb (at first 2.84 Å away) moves about 0.7 Å inwards, and its 2 nearest Bi (at first 3.10 Å away) move by up to 0.1 Å outwards and 0.3 Å inwards.", "No run was made at a negative charge, since the search stops where PBEsol shows no level of the defect's own for more electrons, so such a state isn't ruled out."]}, "run_times": {"this_property": ["Our DFT code, r²SCAN DFPT permittivity and Born charges with their ground state (20 atoms, 36 k-points, 144-point k-mesh for the density and further k-points of its own for the field's response): 12 s on one H100 GPU.", "Our DFT code, RPA@r²SCAN dielectric matrix at one q-point with its ground state (20 atoms, 2 k-points, 2,969 empty bands, 100 eV screening cutoff): 4.8 min on 16 vCPUs (Intel Xeon).", "Our DFT code, DD-RSH-CAM single point (20 atoms, 18 k-points): 6.8 min on 32 vCPUs (Intel Xeon).", "Our DFT code, DD-RSH-CAM's screened stand-in single point with band energies (20 atoms, 18 k-points, bands at 5 k-points): 10 min on 32 vCPUs (Intel Xeon).", "Our DFT code, r²SCAN single point, 2 runs (20 atoms): 22 s (18 k-points) and 38 s (56 k-points) on 4 vCPUs (Intel Xeon).", "Our DFT code, r²SCAN single point with band energies, 4 runs (20 atoms, 36 k-points): from 36 s (bands at 37 k-points) to 51 s (bands at 72 k-points) on 4 vCPUs, summing to 2.9 min.", "Our DFT code, r²SCAN single point with band energies (20 atoms, 36 k-points, bands at 42 k-points): 3 s on one H100 GPU.", "Our DFT code, HSE06 single point with band energies (20 atoms, 18 k-points, bands at 5 k-points): 8.6 min on 32 vCPUs (Intel Xeon).", "Our DFT code, r²SCAN DFPT Γ-point phonons, permittivity and Born charges with their ground state (20 atoms, 36 k-points, 144-point k-mesh for the density and further k-points of its own for the field's response): 4.7 min on 16 vCPUs (AMD EPYC).", "Our DFT code, r²SCAN DFPT Γ-point phonons with their ground state (20 atoms, 140 k-points): 15 min on 16 vCPUs (AMD EPYC).", "pydefect, finite-size charge corrections, 17 runs: 2 to 3 s each on 4 vCPUs, summing to 38 s.", "Its runs, timed or not, include those on the perfect crystal, and the semilocal search for the defect's structures."]}}